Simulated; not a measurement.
{"material": "amorphous Zn₃₆Sn₃₀Ga₂₉In₅ oxide", "nominal_atomic_percent": {"Ga": 11.74, "In": 2.02, "O": 59.51, "Sn": 12.15, "Zn": 14.57}, "how_its_cells_were_made": "The learned potential PET-MAD-S 1.6 cooled 6 melts of about 102 atoms (starting temperature 3400 to 3900 K) at 75 to 85 K/ps, with its pressure corrected to DFT's, to 45% of their starting temperature, and then to 300 K in a few ps. VASP, in r²SCAN+rVV10 without spin, then relaxed each glass's atoms and volume at 0 K. Springs kept the hot anions from pairing. So fast a quench leaves more disorder than a real glass has, and the composition may really crystallise or unmix.", "cell": "Number 5 of 6. One cell's values scatter about the glass's.", "atoms_in_the_cell": {"Ga": 12, "In": 2, "O": 60, "Sn": 12, "Zn": 15}, "structure": {"method": "A learned potential's quench, last relaxed in r²SCAN+rVV10 by our DFT code.", "cubic_cell_side_angstrom": 10.692, "positions_angstrom": {"Ga": [[1.79, 4.39, 5.91], [5.37, 5.86, 3.32], [0.25, 5.69, 0.79], [7.58, 5.31, 6.56], [3.74, 9.68, 8.68], [6.19, 4.96, 9.51], [1.04, 3.54, 9.21], [7.97, 6.4, 1.15], [8.28, 2.39, 9.85], [6.96, 8.97, 2.47], [2.04, 9.22, 0.28], [9.65, 3.52, 7.25]], "In": [[3.67, 2.49, 4.24], [9.2, 8.8, 10.11]], "O": [[1.87, 1.89, 8.68], [9.6, 7.89, 4.17], [0.08, 10.2, 3.18], [9.01, 10.02, 6.12], [7.94, 10.55, 2.99], [0.89, 6.8, 2.11], [9.55, 10.64, 9.3], [9.94, 2.87, 9.21], [5.5, 4.28, 2.3], [1.32, 10.65, 5.93], [1.88, 9.75, 9.06], [6.03, 4.79, 7.65], [0.25, 1.19, 0.83], [7.26, 3.86, 10.53], [8.71, 4.16, 5.43], [6.15, 9.96, 6.67], [2.59, 9.06, 2.19], [4.32, 6.95, 4.47], [1.77, 8.04, 4.62], [6.17, 5.0, 4.96], [8.71, 4.95, 7.99], [7.94, 3.01, 2.97], [6.67, 6.98, 2.57], [7.89, 6.96, 5.96], [4.37, 5.37, 10.03], [7.89, 1.42, 0.68], [8.45, 8.39, 1.42], [5.4, 9.14, 1.49], [0.51, 5.09, 4.68], [0.17, 7.48, 7.2], [0.24, 8.96, 0.55], [9.45, 6.45, 10.65], [9.69, 1.89, 6.54], [0.99, 5.42, 9.76], [5.37, 7.32, 6.87], [3.93, 10.05, 4.26], [7.39, 1.72, 8.31], [0.68, 4.22, 7.43], [6.46, 8.92, 4.31], [0.02, 4.09, 1.67], [4.25, 1.91, 6.2], [10.5, 2.23, 3.42], [3.38, 9.15, 6.94], [2.78, 3.62, 2.61], [2.47, 1.04, 3.03], [4.48, 0.69, 8.63], [3.51, 4.46, 5.04], [5.25, 1.45, 2.79], [3.24, 0.06, 0.37], [2.22, 3.3, 0.1], [6.86, 1.56, 5.5], [4.86, 2.68, 0.29], [1.81, 2.57, 5.42], [2.87, 5.63, 7.25], [8.28, 8.02, 8.51], [4.0, 6.28, 1.87], [5.12, 8.68, 9.4], [6.59, 6.54, 10.56], [2.88, 7.63, 10.4], [8.82, 5.69, 2.66]], "Sn": [[7.54, 10.48, 4.95], [9.72, 4.13, 3.53], [4.77, 8.71, 5.52], [10.36, 8.4, 2.43], [1.85, 9.97, 4.1], [1.28, 2.46, 1.89], [4.08, 10.58, 2.19], [4.6, 5.59, 6.26], [6.51, 2.63, 1.56], [5.78, 1.21, 7.23], [3.84, 4.28, 1.03], [4.8, 7.46, 0.31]], "Zn": [[1.42, 8.99, 7.14], [0.58, 0.7, 9.63], [2.64, 7.16, 3.07], [3.47, 1.71, 9.97], [9.36, 0.95, 2.08], [10.1, 6.17, 8.59], [9.09, 8.22, 6.72], [6.49, 8.32, 8.08], [8.96, 0.54, 7.64], [2.66, 6.23, 9.03], [7.08, 3.24, 4.67], [0.29, 6.92, 5.22], [2.45, 1.41, 6.9], [8.0, 6.81, 4.1], [0.18, 1.46, 5.18]]}}, "density": {"method": "The volume that VASP's r²SCAN+rVV10 gave after the learned potential's quench.", "known_error": "It was 4% from the measured density (root mean square) in 45 oxide glasses and dense films.", "g_per_cm3": 6.02}, "thermal_conductivity": {"method": "Calculated by the harmonic theory of Allen and Feldman, in r²SCAN+rVV10 without spin, by our plane-wave PAW DFT code. That relaxed the cell's atoms again at its volume, to 0.003 eV/Å, and found its force constants by perturbation theory, at 500 eV and Γ. They were interpolated to 4×4×4 wavevectors, with the long-ranged forces of the Born charges. A mode's diffusivity sums its couplings to the others by the heat flux, and we gave that sum's delta function a Gaussian's standard deviation of 1 meV, which is four spacings of the lower half of the modes. The modes have Bose–Einstein statistics, and the structure is frozen at every temperature. Anharmonicity, the long free paths of sound waves, any electrons' heat and a film's interfaces are left out.", "known_error": "It usually reads low, and it failed its check on films. For about 55 bulk oxide glasses at room temperature, it gave a median 0.8 of the measured value, and 0.65 to 1.1 for eight in ten. About a quarter of those were measured as diffusivities, which we multiplied by our own heat capacities. For 19 oxide and nitride films the median was 0.8 too, but that range was 0.5 to 1.6, and it predicted the changes between one laboratory's films no better than assuming none. In–Zn and In–Ga–Zn oxides read 0.45 to 0.75, and no oxide of Hf or Zr could be checked. Other temperatures are nearly unchecked, and the cold values can be much lower still, as Si₃N₄'s was at 100 K.", "at_300_k_w_per_m_k": 0.837, "along_x_y_and_z_at_300_k_w_per_m_k": [0.867, 0.782, 0.862], "by_temperature_w_per_m_k": {"100 K": 0.463, "150 K": 0.613, "200 K": 0.715, "250 K": 0.787, "300 K": 0.837, "400 K": 0.899, "500 K": 0.932, "600 K": 0.952}}, "dielectric_response": {"method": "Perturbation theory in r²SCAN+rVV10 by our DFT code, on a shifted 2×2×2 mesh, with the ions' part from the harmonic modes at Γ. One soft mode can dominate that part in a cell.", "known_error": "These weren't themselves checked against measurements. In 356 oxide cells both constants were a median 2% above those of a method in VASP, whose static constant erred by about 25% against measured oxides. That one was 1.6 to 1.8 times too high for five of nine films with much La or Zr, and only 0.4 to 0.6 of the four highest measured constants, those of Nb₂O₅, SrTa₂O₆, LaLuO₃ and a bismuth borate.", "electronic_dielectric_constant": 4.15, "static_dielectric_constant": 14.7, "mean_born_charges_e": {"Ga": 3.05, "In": 3.27, "O": -2.05, "Sn": 3.94, "Zn": 2.19}}, "run_times": ["r²SCAN+rVV10 relaxation, perturbation theory with a field and Allen–Feldman sums in our DFT code (101 atoms): 597 s on 16 vCPUs (AMD EPYC)."]}